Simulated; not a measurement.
{"formula": "NbMnB4", "space_group": "P6/mmm", "property": "plasma frequency and Fermi velocity", "method": {"name": "r²SCAN", "program": "The DFT code and BoltzTraP2 26.3.1", "known_error": "In our tests on 28 metals, its plasma frequencies missed the measured ones by 13% in the median and were mostly too high, most of all in the magnets Fe and FeSn, at 1.7 and 2.6 times the measured."}, "notes": ["BoltzTraP2 interpolated the bands from 312 irreducible k-points. The sums over the Fermi surface are at 300 K, without spin–orbit coupling. The plasma frequency is Drude's, unscreened. All electrons are taken to have one mean free path λ, which isn't calculated. Correlations that make electrons heavier are left out.", "These are the figures of the magnetic order that is given, and can change much with that order.", "The remaining notes are on the crystal's structure and ground state.", "r²SCAN can give a metal moments that are too large, or that the real one lacks, and can choose the wrong order."], "values": {"plasma_frequency_eV": 5.72, "rms_fermi_velocity_1e5_m_per_s": 6.23, "resistivity_times_mean_free_path_1e-16_ohm_m2": 9.75, "lowest_plasma_frequency_eV": 5.47, "highest_plasma_frequency_eV": 5.84, "resistivity_times_mean_free_path_along_best_axis_1e-16_ohm_m2": 9.32, "resistivity_times_mean_free_path_along_worst_axis_1e-16_ohm_m2": 10.7, "spin_polarisation_of_current_percent": -33}, "structure": {"cell": {"a": 3.038, "c": 6.442}, "sites": [["Nb", "1a", 0, 0, 0], ["Mn", "1b", 0, 0, 0.5], ["B", "4h", "1/3", "2/3", 0.2634]], "relaxed_in": "r²SCAN", "starting_structure": "a calculated one from the Open Quantum Materials Database"}, "ground_state": {"method": "r²SCAN", "program": "dft", "energy_above_hull_meV_per_atom": 32, "magnetic_order": "ferromagnetic"}, "notes_on_the_results": {"notes": ["The plasma frequency is 5.84 eV in the ab plane and 5.47 along c, with a root mean square of 5.72.", "The resistivity times λ is 9.32 × 10⁻¹⁶ Ω m² in the ab plane and 10.7 along c, with a harmonic mean of 9.75.", "The mean plasma frequency is 3.32 eV for the majority spin and 4.66 eV for the minority spin, which add in squares. In these sums the two spins have 0.13 and 0.14 states per eV and atom, with root-mean-square velocities of 5.21 and 7.05 × 10⁵ m/s. With one relaxation time, the current's spin polarisation is 33%, in favour of the minority spin."]}, "run_times": {"this_property": ["r²SCAN single point with band energies (6 atoms, 2,048 k-points, bands at 108 k-points, spin-polarised): 14 s on 4 vCPUs (AMD EPYC).", "r²SCAN single point with band energies, 2 runs (6 atoms, 2,048 k-points, spin-polarised): 6 s (bands at 312 k-points) and 8 s (bands at 320 k-points) on 16 vCPUs (AMD EPYC).", "BoltzTraP2, band interpolation and Boltzmann transport, 2 runs (6 atoms): 16 s (8 bands, 108 irreducible k-points) and 17 s (9 bands, 312 irreducible k-points) on 4 vCPUs (Intel Xeon).", "Together these used 6.9 vCPU-minutes."]}}